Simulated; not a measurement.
{"formula": "K3CdIn3Br8", "space_group": "R-3m", "property": "refractive index and optical absorption", "method": {"name": "r²SCAN+rVV10 by independent particles, moved to HSE06's gap, without excitons, local fields, phonons or spin–orbit coupling", "program": "dft", "known_error": "In our tests on 54 crystals with direct gaps over 1.2 eV, it missed the refractive index measured below the gap by 3% on average, while Abbe numbers were about a quarter too high, and absorption near the edge was often only half the measured."}, "notes": ["The onsets share the error of HSE06's gap. In our tests on 31 oxides and halides of Zn, Cd, Ga, In, Ge, Sn or Sb, HSE06's gap was nearly always narrower than the measured one, by 0.55 eV on average.", "Coordinates of k are in the reciprocal axes of the conventional cell.", "The remaining notes are on the crystal's structure and ground state.", "The gap of a halide in r²SCAN+rVV10 is typically 25 to 35% too narrow, by our tests."], "values": {"refractive_index_at_long_wavelengths": 1.9, "electronic_permittivity": 3.61, "refractive_index_at_589_nm": 1.98, "refractive_index_at_589_nm_by_polarisation": {"across c": 1.96, "along c": 2.01}, "birefringence_at_long_wavelengths": 0.047, "birefringence_at_589_nm": 0.055, "abbe_number": 16, "onset_of_direct_absorption_at_1_per_μm_eV": 3.63, "onset_above_band_gap_eV": 0.1, "onset_of_direct_absorption_at_10_per_μm_eV": 4.03, "direct_absorption_at_589_nm_per_μm": 0, "efficiency_of_an_ideal_solar_cell_0.5_μm_thick_by_direct_absorption_percent": 0.7}, "structure": {"cell": {"a": 9.141, "c": 22.819}, "sites": [["K", "9d", 0.5, 0, 0.5], ["Cd", "3b", 0, 0, 0.5], ["In", "9e", 0.5, 0, 0], ["Br", "6c", 0, 0, 0.2478], ["Br", "18h", 0.1448, 0.8552, 0.5713]], "relaxed_in": "r²SCAN+rVV10", "starting_structure": "a calculated one from the Alexandria database"}, "ground_state": {"method": "r²SCAN+rVV10", "program": "dft", "energy_above_hull_meV_per_atom": 59, "magnetic_order": "none"}, "notes_on_the_results": {"notes": ["Every transition is moved up by 0.50 eV, which makes the least direct gap 3.57 eV, as in HSE06. The band gap in HSE06 is 3.52 eV, and without phonons nothing is absorbed between the two.", "The transition across r²SCAN+rVV10's least direct gap, at the zone-boundary point k = (0, 0, 1.5), is allowed: its Kane energy 2|p|²/m is 1.63 eV, as a mean over polarisations (0.00 across c and 4.9 along c).", "Some polarisation reaches 1 per μm at 3.58 eV, and at 3.95 eV all of them do, a spread of 0.37 eV. By axis, it is first reached at 3.95 eV across c and 3.58 eV along c.", "Up to 11 eV, the mean ε₂, smoothed by 0.1 eV, has peaks of 2.7 at 4.6 eV, 7.1 at 5.8 eV, 4.2 at 7.4 eV and 3.6 at 9.2 eV."]}, "run_times": {"this_property": ["HSE06 single point with band energies (15 atoms, 16 k-points, bands at 4 k-points): 35 s on 16 vCPUs (Intel Xeon).", "r²SCAN+rVV10 single point with independent-particle optics (15 atoms, 3×3×3 k-mesh, 164 bands, k·p interpolation between the k-points): 2.0 min on 4 vCPUs (Intel Xeon).", "r²SCAN+rVV10 single point with independent-particle optics (15 atoms, 3×3×3 k-mesh, 1 k-point for the optics, 37 empty bands): 80 s on 4 vCPUs (Intel Xeon).", "Together these used 23 vCPU-minutes."]}}